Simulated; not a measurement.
{"material": "amorphous SiO₂/largely crystalline HfO₂ with an oxide layer of 50% B and 50% Ca", "family": "dipole layers between amorphous silica and largely crystalline hafnia", "design": {"dopant": "Ca", "codopant": "B", "share": 50}, "added_cations_1e14_per_cm2": {"B": 3.63, "Ca": 3.63}, "method": "Learned potentials made this structure. NEP89 quenched the two films, and PET-MAD relaxed them, and then, with every mass set to 25 u, melted the middle of the stack at 5000 K, held it at 3200 K for 4.5 ps, cooled it to 1400 K in 9 ps and then to 100 K, and relaxed it. r²SCAN at 500 eV (PAW, Γ point, dipole correction) then relaxed it for up to 12 steps, towards 0.12 eV/Å. Atoms tagged 0 stayed where the potentials put them, and those tagged 2 moved as one body. The undoped stacks' and crystalline oxides' values were calculated beforehand in the DFT code, with the same PAW files. A threshold shift is the vacuum step of a blank, which is the same stack with a layer of HfO₂, less this stack's.", "check_against_measurements": "This method missed its check: for six elements, differences between mean shifts were 0.32 V off, where 0.25 was allowed and predicting no change gives 0.44. That supports a large change's direction, and not its size. The other quantities are unchecked. No measured shift was compared for B. No measured shift was compared for Ca.", "limits": "There is no silicon channel, gate metal or fixed charge, and the layer was put at the interface by hand. The potentials have no explicit long-range electrostatics. PET-MAD's energies favour large dipoles more than r²SCAN's do, so it probably exaggerates differences between layers. The slab's free faces can set its gap. The melt's height is fixed by an assumed volume for each oxide, which the added thickness mostly repeats.", "note": "This is one small glass. Its step scatters from glass to glass by 0.6 to 1.2 V, depending on the layer, so only the mean of many is a prediction. A state's shares are as the DFT code divides it among the atoms, and another division would give other shares.", "zero_of_the_shifts": "The blank only adds HfO₂ to HfO₂, which should shift nothing, yet its vacuum step lies 0.26 ± 0.05 V from that of the stack with no layer, for an unknown cause. So the zero of these shifts is unsure by about that much, and those from the blank were mostly more negative than the measured ones.", "threshold_shift_of_all_cells_V": {"mean": -0.657, "standard_error": 0.076, "cells": 128, "mean_from_the_stack_with_no_layer": -0.392}, "r2SCAN": {"vacuum_step_hafnia_less_silica_eV": -0.613, "slab_gap_eV": 4.498, "highest_filled_state_shares": {"O": 0.93, "Si": 0.0, "Hf": 0.02, "B": 0.03, "Ca": 0.02}, "lowest_empty_state_shares": {"O": 0.4, "Si": 0.0, "Hf": 0.6, "B": 0.0, "Ca": 0.0}, "threshold_shift_V": -1.315, "largest_force_left_eV_per_angstrom": 0.066, "dopants": {"B": {"effective_coordination_number": 2.96, "oxygen_bond_angstrom": 1.377, "share_of_its_oxygens_on_Si": 0.3, "share_of_its_oxygens_on_Hf": 0.4}, "Ca": {"effective_coordination_number": 4.5, "oxygen_bond_angstrom": 2.348, "share_of_its_oxygens_on_Si": 0.41, "share_of_its_oxygens_on_Hf": 0.71}}, "Si_O_Si_bridges": 42, "oxygens_on_one_Si": 12, "O_O_bonds": 0}, "structure_from_the_learned_potentials": {"cell_angstrom": [10.5, 10.5, 29.0], "elements": "O O O O Si O O Si Si Si O O Si O O O O Si Si O O O O O Si Si O Si O O O O O Si Si Si O Si Si Si Si O O O O O O Si O O O O O O O O O O Si Si Si O O Si O O Si O O O Si O O O O O Hf O O Hf O O O O Hf O O O O O O O Hf O Hf O Hf O O Hf O O Hf Hf Hf Hf O Hf Hf O O Hf O O Hf O O O O O O Hf Hf O Hf O O O O O Hf Hf Hf O O Hf O Hf O O Hf O O O O B O O O Ca Ca O O B B Ca O O O O Ca B", "tags": "101101000001100010010001011001010111111110001101100101011110111010010001211112222122122111112211122211121112211212122121211121121212222212211222111111111111111111", "positions_angstrom": [[3.473, 5.891, 12.373], [8.428, 9.501, 7.586], [1.381, 2.589, 9.65], [2.744, 2.633, 17.852], [6.46, 1.243, 6.11], [10.437, 2.048, 18.264], [7.334, 5.438, 5.827], [0.918, 10.482, 6.624], [5.293, 10.36, 8.354], [8.407, 6.592, 6.285], [3.147, 2.494, 6.193], [9.54, 4.766, 14.286], [7.741, 9.562, 11.244], [2.041, 4.934, 6.163], [6.105, 4.55, 8.076], [6.341, 0.931, 7.702], [4.957, 10.109, 9.908], [0.314, 2.493, 8.436], [7.405, 8.448, 8.282], [2.438, 7.99, 9.602], [0.814, 1.424, 7.346], [8.409, 8.034, 5.454], [5.873, 8.886, 7.893], [4.511, 5.501, 9.925], [0.693, 5.272, 7.031], [7.153, 8.484, 15.592], [5.964, 2.315, 12.659], [3.574, 0.929, 6.238], [9.287, 2.164, 8.83], [5.28, 3.006, 10.179], [3.861, 0.274, 7.714], [3.645, 9.718, 12.122], [2.281, 0.068, 5.726], [1.239, 9.116, 9.371], [4.922, 9.205, 11.257], [1.938, 5.397, 12.252], [5.971, 4.945, 11.93], [1.202, 6.886, 9.681], [8.856, 2.029, 10.442], [9.914, 0.698, 19.052], [2.105, 10.34, 11.957], [7.872, 6.982, 7.777], [10.147, 10.115, 5.675], [5.003, 0.852, 5.44], [8.642, 8.895, 12.418], [0.049, 8.06, 9.808], [0.218, 3.897, 7.695], [6.243, 3.325, 11.511], [2.268, 1.46, 12.006], [9.927, 5.966, 6.26], [1.153, 6.205, 8.258], [6.282, 9.766, 12.0], [7.592, 0.254, 5.449], [7.574, 10.4, 17.869], [3.555, 4.084, 8.203], [8.381, 0.515, 10.881], [5.116, 7.596, 11.305], [5.846, 7.673, 16.164], [1.314, 2.531, 11.269], [6.264, 4.364, 6.445], [4.795, 5.993, 11.418], [1.514, 10.289, 10.403], [1.18, 5.955, 10.945], [4.898, 4.13, 9.117], [7.77, 3.135, 10.871], [6.743, 2.852, 5.995], [3.355, 4.049, 6.578], [1.891, 3.834, 11.966], [0.94, 9.397, 7.828], [4.732, 4.597, 5.889], [8.635, 9.6, 5.977], [7.548, 8.664, 9.912], [4.577, 9.545, 21.745], [8.548, 0.911, 19.906], [0.662, 0.718, 20.117], [6.419, 2.362, 15.392], [9.61, 4.234, 18.074], [7.346, 0.799, 23.505], [2.048, 9.543, 21.539], [0.806, 2.545, 23.127], [7.345, 7.801, 23.516], [10.207, 9.774, 18.334], [7.345, 4.294, 23.511], [4.902, 4.299, 23.553], [4.093, 0.819, 18.029], [4.902, 7.793, 23.556], [4.581, 2.547, 21.74], [8.417, 4.259, 19.895], [5.031, 9.54, 18.061], [8.002, 2.807, 17.706], [3.11, 4.272, 19.883], [5.849, 0.801, 19.886], [6.051, 2.546, 23.134], [9.824, 9.545, 21.748], [4.314, 4.183, 18.187], [0.668, 7.81, 19.534], [6.916, 2.518, 19.454], [4.904, 0.798, 23.556], [7.297, 6.054, 21.556], [6.049, 9.545, 23.137], [8.236, 5.796, 17.786], [3.186, 7.908, 19.649], [7.766, 1.148, 16.37], [0.8, 6.046, 23.13], [1.678, 2.543, 19.531], [1.748, 9.531, 19.41], [0.617, 4.273, 19.484], [3.462, 7.796, 22.024], [6.045, 6.046, 23.137], [0.227, 6.086, 17.842], [4.754, 3.92, 16.086], [8.71, 7.797, 22.038], [3.129, 6.011, 17.843], [7.295, 9.547, 21.552], [7.03, 5.878, 19.438], [4.58, 6.048, 21.737], [10.158, 4.299, 23.558], [5.895, 7.647, 19.503], [2.099, 7.799, 23.503], [5.375, 2.421, 18.084], [9.826, 6.049, 21.744], [1.734, 6.073, 19.314], [6.697, 9.614, 19.437], [3.158, 0.828, 19.874], [3.466, 4.297, 22.022], [5.635, 5.756, 17.849], [9.481, 0.879, 15.598], [2.052, 2.548, 21.539], [5.826, 4.23, 19.736], [2.099, 4.293, 23.496], [4.597, 7.533, 17.993], [3.467, 0.796, 22.022], [8.713, 4.298, 22.036], [10.159, 0.797, 23.556], [9.828, 2.549, 21.744], [0.804, 9.543, 23.129], [2.367, 10.25, 17.634], [8.716, 0.797, 22.034], [2.099, 0.794, 23.493], [8.381, 7.77, 19.757], [9.536, 7.697, 18.132], [2.049, 6.052, 21.543], [10.156, 7.794, 23.56], [7.301, 2.552, 21.55], [8.467, 8.219, 16.512], [8.545, 7.77, 13.255], [4.282, 1.479, 15.907], [10.359, 3.764, 16.258], [10.18, 2.213, 11.444], [9.953, 0.757, 13.436], [5.36, 0.693, 13.905], [1.058, 5.775, 13.545], [0.411, 2.722, 14.224], [5.123, 2.608, 15.852], [10.178, 5.79, 13.662], [6.639, 5.353, 15.866], [9.513, 6.844, 13.1], [7.537, 7.64, 14.179], [1.111, 9.868, 13.069], [6.881, 10.045, 15.211], [1.112, 1.669, 16.224], [10.317, 3.71, 14.892]]}, "structure_after_r2SCAN": {"cell_angstrom": [10.5, 10.5, 29.0], "elements": "O O O O Si O O Si Si Si O O Si O O O O Si Si O O O O O Si Si O Si O O O O O Si Si Si O Si Si Si Si O O O O O O Si O O O O O O O O O O Si Si Si O O Si O O Si O O O Si O O O O O Hf O O Hf O O O O Hf O O O O O O O Hf O Hf O Hf O O Hf O O Hf Hf Hf Hf O Hf Hf O O Hf O O Hf O O O O O O Hf Hf O Hf O O O O O Hf Hf Hf O O Hf O Hf O O Hf O O O O B O O O Ca Ca O O B B Ca O O O O Ca B", "tags": "101101000001100010010001011001010111111110001101100101011110111010010001211112222122122111112211122211121112211212122121211121121212222212211222111111111111111111", "positions_angstrom": [[3.607, 5.835, 12.432], [8.428, 9.501, 7.586], [1.386, 2.603, 9.641], [2.935, 2.604, 17.806], [6.46, 1.243, 6.11], [10.647, 2.014, 18.229], [7.334, 5.438, 5.827], [0.918, 10.482, 6.624], [5.293, 10.36, 8.354], [8.407, 6.592, 6.285], [3.147, 2.494, 6.193], [9.667, 4.802, 14.274], [7.786, 9.543, 11.234], [2.041, 4.934, 6.163], [6.105, 4.55, 8.076], [6.341, 0.931, 7.702], [5.009, 10.129, 9.917], [0.314, 2.493, 8.436], [7.405, 8.448, 8.282], [2.522, 8.012, 9.504], [0.814, 1.424, 7.346], [8.409, 8.034, 5.454], [5.873, 8.886, 7.893], [4.505, 5.488, 9.938], [0.693, 5.272, 7.031], [7.359, 8.456, 15.552], [5.999, 2.303, 12.62], [3.574, 0.929, 6.238], [9.287, 2.164, 8.83], [5.312, 3.001, 10.159], [3.861, 0.274, 7.714], [3.692, 9.706, 12.105], [2.281, 0.068, 5.726], [1.302, 9.121, 9.358], [4.972, 9.198, 11.251], [2.062, 5.394, 12.272], [6.068, 4.944, 11.87], [1.307, 6.897, 9.668], [8.885, 2.013, 10.442], [10.125, 0.664, 19.019], [2.172, 10.363, 11.944], [7.872, 6.982, 7.777], [10.147, 10.115, 5.675], [5.003, 0.852, 5.44], [8.731, 8.885, 12.371], [0.144, 8.055, 9.838], [0.218, 3.897, 7.695], [6.29, 3.318, 11.48], [2.342, 1.48, 11.956], [9.927, 5.966, 6.26], [1.153, 6.205, 8.258], [6.337, 9.734, 12.003], [7.592, 0.254, 5.449], [7.762, 10.311, 17.824], [3.555, 4.084, 8.203], [8.393, 0.505, 10.86], [5.158, 7.588, 11.281], [6.06, 7.671, 16.156], [1.343, 2.538, 11.263], [6.264, 4.364, 6.445], [4.872, 5.981, 11.414], [1.576, 10.288, 10.392], [1.381, 6.012, 10.954], [4.898, 4.13, 9.117], [7.816, 3.132, 10.86], [6.743, 2.852, 5.995], [3.355, 4.049, 6.578], [1.911, 3.846, 11.95], [0.94, 9.397, 7.828], [4.732, 4.597, 5.889], [8.635, 9.6, 5.977], [7.573, 8.645, 9.904], [4.778, 9.505, 21.704], [8.752, 0.876, 19.857], [0.858, 0.681, 20.095], [6.611, 2.29, 15.35], [9.801, 4.202, 18.058], [7.547, 0.759, 23.464], [2.249, 9.503, 21.498], [1.007, 2.505, 23.086], [7.547, 7.761, 23.475], [10.406, 9.737, 18.306], [7.547, 4.254, 23.47], [5.104, 4.259, 23.512], [4.275, 0.78, 17.992], [5.104, 7.753, 23.515], [4.783, 2.507, 21.699], [8.608, 4.224, 19.853], [5.213, 9.506, 18.045], [8.195, 2.758, 17.682], [3.302, 4.221, 19.842], [6.056, 0.766, 19.862], [6.252, 2.506, 23.093], [10.026, 9.505, 21.707], [4.512, 4.15, 18.146], [0.854, 7.768, 19.492], [7.106, 2.483, 19.424], [5.105, 0.758, 23.515], [7.498, 6.014, 21.515], [6.251, 9.505, 23.096], [8.425, 5.765, 17.743], [3.374, 7.873, 19.622], [7.951, 1.102, 16.365], [1.002, 6.006, 23.089], [1.88, 2.507, 19.498], [1.938, 9.489, 19.377], [0.809, 4.233, 19.455], [3.664, 7.755, 21.984], [6.247, 6.006, 23.096], [0.42, 6.039, 17.812], [4.98, 3.882, 16.057], [8.911, 7.757, 21.997], [3.318, 5.973, 17.819], [7.497, 9.507, 21.511], [7.217, 5.852, 19.4], [4.781, 6.008, 21.696], [10.359, 4.259, 23.517], [6.07, 7.605, 19.483], [2.3, 7.759, 23.462], [5.576, 2.373, 18.036], [10.027, 6.009, 21.703], [1.924, 6.031, 19.28], [6.881, 9.572, 19.415], [3.356, 0.797, 19.827], [3.667, 4.257, 21.981], [5.823, 5.734, 17.813], [9.668, 0.863, 15.609], [2.254, 2.508, 21.498], [6.014, 4.196, 19.688], [2.3, 4.252, 23.455], [4.78, 7.504, 17.972], [3.669, 0.756, 21.981], [8.915, 4.258, 21.996], [10.36, 0.757, 23.515], [10.03, 2.509, 21.703], [1.006, 9.503, 23.088], [2.552, 10.213, 17.599], [8.917, 0.757, 21.993], [2.3, 0.754, 23.452], [8.568, 7.726, 19.697], [9.734, 7.663, 18.083], [2.251, 6.012, 21.502], [10.358, 7.754, 23.519], [7.502, 2.511, 21.509], [8.702, 8.174, 16.416], [8.68, 7.759, 13.214], [4.459, 1.453, 15.864], [10.517, 3.748, 16.21], [10.216, 2.176, 11.435], [10.0, 0.743, 13.446], [5.516, 0.663, 13.913], [1.204, 5.793, 13.571], [0.482, 2.723, 14.148], [5.323, 2.57, 15.821], [10.323, 5.819, 13.66], [6.866, 5.364, 15.869], [9.692, 6.881, 13.071], [7.676, 7.602, 14.128], [1.189, 9.916, 13.073], [7.108, 10.014, 15.141], [1.295, 1.683, 16.175], [10.433, 3.714, 14.847]]}, "run_times": ["melt and quench of 2 cells with the learned potential PET-MAD, 64 runs (162 atoms): 2,116 to 6,489 s each on 4 vCPUs (AMD EPYC, Intel Xeon).", "r²SCAN relaxation, 128 runs (162 atoms): 113 to 1,052 s each on 16 vCPUs (AMD EPYC, Intel Xeon).", "HSE06 single point, 4 runs (162 atoms): 430 to 796 s each on 16 vCPUs (AMD EPYC, Intel Xeon)."]}